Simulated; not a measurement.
{"step": "As–H → bare As + H in a nearby bond", "site": "a dangling bond on As, backed by one Al, one Ga and one In", "place": "1.0 Å into the In₀.₅Ga₀.₅As from interface 2, the lower As-terminated (001) face of In₀.₅Ga₀.₅As under Al₂O₃", "stack": "Al₂O₃ on As-terminated In₀.₅Ga₀.₅As(001)", "series": ["H that leaves one passivated site, to end in a nearby bond (at H107, a dangling bond on As, backed by one Al, one Ga and one In) in a stack of Al₂O₃ on As-terminated In₀.₅Ga₀.₅As(001), by the charge", "the step X–H → bare X + H in a nearby bond (X is the site's own atom), at the dangling bonds in a stack of Al₂O₃ on As-terminated In₀.₅Ga₀.₅As(001)"], "model": "The clean cell has 247 atoms and is 11.8 × 11.7 Å in the plane. It repeats 20 Å of In₀.₅Ga₀.₅As and 12 Å of amorphous Al₂O₃, with no vacuum. The cell is a periodic stack of 20 Å of In₀.₅Ga₀.₅As(001), at its own r²SCAN lattice in the plane, and 12 Å of amorphous Al₂O₃, of about 3.2 g/cm³. The alloy is ordered, with In and Ga in alternate planes that are normal to the interface. The channel's two faces have 13 As–Al and 4 As–H bonds, and 4 As–As between their own atoms. The film has just enough oxygen to close every shell. The learned potentials NEP89 and PET-MAD melted the film and cooled it over about 110 ps, with restraints that kept the faces' chosen bonds, the layers and a small dipole, and kept it from crystallising. It was chosen from several such quenches for a clean gap and a weak field in the channel, in r²SCAN. r²SCAN made and undid 12 defects in it, to let it settle, and relaxed its atoms and its period. A real interface has many local structures, and this is only one model. Its faces' As was allowed to bond to the film's metal but not to O, which sets a large dipole. Seven As atoms there are threefold. In HSE06 the film's bands, and probably its defects' levels with them, lie 1.7 eV lower against the channel than on a cation-terminated (001) face, and the barrier for electrons is 1.1 eV in place of 2.8. Measured barriers are nearer the latter.", "method": "Plane-wave PAW DFT in our DFT code, with waves that fade out about a cutoff of 510 eV and end at 561, the one k-point (¼, ¼, ¼) and 0.01 eV of Gaussian smearing. A model of springs sketched routes for this step, with its possible partners and the sides from which they meet. A learned potential followed those, and proposed 4 routes. The meta-GGA r²SCAN took a single point at each one's top, and relaxed the ends of each, with all atoms free in a fixed lattice. It ran a climbing-image nudged elastic band of five inner images on 2 of them, and the one with about the lowest top is given, with a preference for the named bonds and for low ends. The screened hybrid HSE06 then relaxed that route's ends and band again. The values in the double range-separated hybrid HISS are single points on HSE06's structures. The values in the GGA RPBE are single points on r²SCAN's structures. The periodic images of each stage's fitted dipole are removed by this study's own model of layered dielectrics. Every functional's start, top and end were solved with a search for lower electronic states. This is one step at one site of one model, and another mechanism can be lower. The energies have no vibrations, tunnelling or temperature.", "known_errors": "Against 10 measured activation energies of H₂'s reaction with dangling bonds and of the H's loss, with zero-point terms, HSE06 was 0.35 eV off on average (16% of their size). That missed our marks, but beat predicting no change between like cases. The others' mean misses were: HISS 0.36 eV (17%), r²SCAN 0.39 eV (18%). At the Si and Ge of a channel, its barriers counted from H₂ in the gas were on average 0.33 eV too low (21%), and its energies to free an H atom 0.48 eV too high (18%). Some of the measured barriers count from H₂ dissolved in the oxide, which could move that first error by 0.1 eV (6%) either way. Those are all in Si, SiGe, SiC or SiO₂, and no other material's, passivant's or step's energy was checked. In 162 cases drawn at random, a wider search from another seed found a top over 0.1 eV lower in r²SCAN for 11, by up to 1.05 eV (65% of its barrier). In 124 cases, VASP's r²SCAN barrier on the same structures differed by 0.01 eV on average (0.9%).", "notes": ["In HSE06 and r²SCAN H248 ends on As20 alone, and not midway in a bond.", "In HSE06 the program warned that an end may lie above its minimum, which would make the barrier from it too low.", "In HSE06 the path passes a well of at least 1.10 eV, so it is more than one step, and only one of its tops was climbed.", "In HSE06 the path dips at least 0.60 eV under its end on that side of the top, so the barrier from that dip is higher.", "In r²SCAN another route's end, with the products placed otherwise, lies 0.25 eV under this one's, so the barrier from there is that much higher.", "The two paths differ in whether Al118–O183 changes, so some of the functionals' spread may come from that."], "conventions": "The reaction energy is the end's less the start's. Each is this route's own local minimum, with the reactants or the products side by side, and their lowest form can lie well under it. Atoms keep their numbers in the clean stack, but for added ones and the site's own H, which follow those, and z runs across the layers. Each near atom is given in one periodic image, so a bond may cross the cell's edge. An IAO charge is an atom's charge in our DFT code's intrinsic atomic orbitals.", "bonds_in_HSE06": {"broken": ["As2–H248", "Ga12–As20"], "formed": ["As20–H248", "Al118–O183"]}, "barrier_eV": {"HSE06": 1.29, "HISS": 1.43, "r²SCAN": 1.35, "RPBE": 1.3}, "reverse_barrier_eV": {"HSE06": 0.63, "HISS": 0.79, "r²SCAN": 0.72, "RPBE": 0.58}, "reaction_energy_eV": {"HSE06": 0.65, "HISS": 0.64, "r²SCAN": 0.63, "RPBE": 0.72}, "agreement_of_the_functionals": {"spread_of_the_barrier": "0.14 eV, or 11% of HSE06's barrier", "all_give_the_reaction_energy_one_sign": true}, "paths": {"HSE06": {"distance_along_it_angstrom": [0.0, 1.74, 3.27, 4.53, 6.0, 7.38, 8.78], "uncorrected_energy_eV": [0.0, 1.29, 0.64, 1.03, 0.05, 1.15, 0.66], "lengths_angstrom": {"As2–H248": [1.52, 2.03, 3.4, 3.5, 3.7, 3.18, 3.03], "Ga12–As20": [2.5, 2.56, 2.56, 2.53, 2.6, 3.19, 3.87], "Ga12–H248": [3.03, 2.57, 3.2, 2.93, 2.88, 2.39, 2.36], "As20–H248": [3.31, 1.76, 1.51, 1.59, 2.6, 1.58, 1.52], "Al118–O183": [2.65, 2.61, 2.62, 2.65, 2.63, 2.54, 2.21]}}, "r²SCAN": {"distance_along_it_angstrom": [0.0, 0.6, 1.3, 1.97, 2.56, 3.18, 3.72], "uncorrected_energy_eV": [0.0, 0.13, 0.73, 1.35, 1.02, 0.69, 0.63], "lengths_angstrom": {"As2–H248": [1.52, 1.52, 1.57, 2.0, 2.38, 2.81, 3.05], "Ga12–As20": [2.5, 2.54, 2.69, 2.99, 3.45, 3.78, 3.84], "Ga12–H248": [3.02, 2.81, 2.44, 2.24, 2.21, 2.28, 2.33], "As20–H248": [3.32, 2.88, 2.26, 1.7, 1.56, 1.52, 1.52]}}}, "hydrogen's_vibrations_in_r²SCAN": {"moving_atoms_with_all_others_held": ["H248"], "harmonic_modes_per_cm": {"start": [527, 655, 2120], "top": ["209i", 577, 753], "end": [489, 548, 2034]}, "zero_point_energy_to_add_eV": {"barrier": {"H": -0.122, "D": -0.087}, "reverse_barrier": {"H": -0.108, "D": -0.076}, "reaction_energy": {"H": -0.014, "D": -0.01}}}, "rates": {"about": "Estimates as (kT/h) exp(−barrier/kT), with any zero-point term above, and with no entropy or tunnelling. They are for atoms that already lie as at that end, so the supply of a reactant isn't in them. A barrier under 0.15 eV has none, nor has a path with no top between its ends, or an end that is held or that lies over a dip. The isotope ratio is from the harmonic partition functions of the modes above. An error of 0.1 eV is a factor of 18 at 125 °C, and of 6 at 400 °C.", "forward at 125 °C": {"log10_per_second": {"HSE06": -1.9, "HISS": -3.6, "r²SCAN": -2.6, "RPBE": -2.0}, "spread_in_decades": 1.7, "rate_over_that_with_D_for_every_moving_H": 2.9}, "forward at 400 °C": {"log10_per_second": {"HSE06": 4.4, "HISS": 3.4, "r²SCAN": 4.0, "RPBE": 4.3}, "spread_in_decades": 1.0, "rate_over_that_with_D_for_every_moving_H": 2.0}, "reverse at 125 °C": {"log10_per_second": {"r²SCAN": 5.2, "RPBE": 6.9}, "spread_in_decades": 1.7, "rate_over_that_with_D_for_every_moving_H": 2.7}, "reverse at 400 °C": {"log10_per_second": {"r²SCAN": 8.6, "RPBE": 9.6}, "spread_in_decades": 1.0, "rate_over_that_with_D_for_every_moving_H": 1.9}}, "electrons_in_HSE06": {"gap of In₀.₅Ga₀.₅As, eV": 0.52, "start": {"iao_charges": {"H248": 0.01, "As2": -0.11, "Ga12": 0.09, "As20": -0.16}}, "top": {"iao_charges": {"H248": 0.05, "As2": -0.28, "Ga12": 0.09, "As20": -0.14}}, "end": {"iao_charges": {"H248": -0.02, "As2": -0.33, "Ga12": 0.18, "As20": -0.05}, "localised orbitals over the valence edge of In₀.₅Ga₀.₅As": [{"eV": -1.11, "spin": "both", "filling": 1.0, "largest_shares": {"As2": 0.18, "As5": 0.05, "As6": 0.05}}]}}, "ends_in_HSE06": {"start": [{"atom": "H248", "bonds_angstrom": {"As2": 1.521}}, {"atom": "As2", "bonds_angstrom": {"H248": 1.521, "Ga12": 2.49, "Al188": 2.568, "In13": 2.792}, "bond_angles_degrees": [87.5, 87.6, 94.9, 103.8, 123.6, 132.6]}, {"atom": "Ga12", "bonds_angstrom": {"As17": 2.445, "As2": 2.49, "As20": 2.504, "As3": 2.535}, "bond_angles_degrees": [97.7, 101.7, 102.8, 113.7, 115.4, 125.9]}, {"atom": "As20", "bonds_angstrom": {"Ga28": 2.499, "Ga12": 2.504, "In31": 2.605, "In15": 2.745}, "bond_angles_degrees": [107.6, 107.7, 108.5, 109.3, 110.6, 113.0]}], "end": [{"atom": "H248", "bonds_angstrom": {"As20": 1.519}}, {"atom": "As2", "bonds_angstrom": {"Ga12": 2.342, "Al188": 2.481, "In13": 2.696}, "bond_angles_degrees": [103.2, 113.4, 128.9]}, {"atom": "Ga12", "bonds_angstrom": {"As2": 2.342, "As17": 2.403, "As3": 2.429}, "bond_angles_degrees": [107.2, 119.3, 133.2]}, {"atom": "As20", "bonds_angstrom": {"H248": 1.519, "Ga28": 2.482, "In31": 2.59, "In15": 2.734}, "bond_angles_degrees": [97.8, 102.1, 103.4, 114.5, 115.8, 118.8]}]}, "near_atoms_in_HSE06_angstrom": {"start": {"H248": [0.48, -0.87, -1.18], "As20": [-0.58, 0.58, 1.6], "As2": [-0.62, -1.9, -1.38], "In15": [1.02, 2.11, -0.02], "Ga12": [-2.15, -0.9, 0.32], "As4": [-1.31, 2.72, -0.94], "In31": [0.94, -0.9, 3.11], "In13": [0.94, -3.68, 0.11], "As21": [2.61, -2.21, 1.53], "As7": [3.34, 1.13, -1.31], "Al188": [-0.64, -1.26, -3.86], "Ga28": [-1.97, 2.02, 3.1], "O175": [1.17, -2.05, -3.62], "As3": [-4.11, -0.12, -1.08], "As23": [2.48, 3.56, 1.63], "O163": [-0.42, 0.38, -4.58], "As17": [-3.36, -2.5, 1.72], "O231": [-2.57, -0.86, -4.13], "O176": [2.33, 0.44, -4.4], "Al115": [1.41, -3.79, -3.14], "As19": [-3.38, 3.52, 1.72], "As39": [2.51, 0.61, 4.59], "Al142": [2.5, -1.3, -4.49], "Al118": [-4.34, -0.42, -3.49], "As36": [-0.64, 3.54, 4.57], "O133": [-0.75, -2.29, -5.38], "In27": [-4.9, -0.97, 3.2], "As6": [5.88, -1.79, -1.18], "O127": [0.2, -4.81, -3.94], "In9": [-4.81, -3.86, -0.01], "O177": [-2.4, -4.02, -4.22], "O183": [-3.96, 0.56, -5.93]}, "top, those over 0.1 Å from the start": {"H248": [0.0, 0.0, 0.0], "As20": [-0.72, 0.44, 1.54], "As2": [-0.45, -1.5, -1.28], "In15": [1.12, 2.2, -0.23], "Ga12": [-2.31, -1.1, 0.23], "In13": [0.86, -3.49, 0.0], "As3": [-4.21, -0.19, -1.11], "As17": [-3.46, -2.6, 1.73], "As6": [5.79, -1.86, -1.2], "In9": [-4.89, -3.93, -0.04]}, "end, those over 0.1 Å from the start": {"H248": [-1.27, -0.02, 1.08], "As20": [-0.28, 0.84, 1.85], "As2": [-0.45, -1.6, -1.37], "In15": [1.1, 2.13, -0.12], "Ga12": [-2.53, -1.48, -0.28], "In31": [1.06, -0.93, 3.19], "In13": [0.85, -3.52, -0.01], "Ga28": [-1.93, 2.12, 3.2], "As3": [-4.34, -0.25, -1.32], "Al118": [-4.32, -0.32, -3.79], "As36": [-0.59, 3.62, 4.61], "As6": [5.69, -1.97, -1.28], "In9": [-4.91, -3.94, -0.02], "O183": [-4.01, 0.51, -5.82]}}, "other_routes_in_r²SCAN": ["Its top lies 0.06 eV over the given one's."], "run_times": ["r²SCAN relaxation in our DFT code (247 atoms): 162 s on 16 vCPUs (AMD EPYC).", "r²SCAN single point with a search for lower states in our DFT code, 4 runs (247 atoms): 108 to 303 s each on 32 vCPUs (AMD EPYC, AMD EPYC 9755, Intel Xeon).", "sketches of the reaction's routes from a model of springs: 2 s on 2 vCPUs (AMD EPYC).", "searches for saddles and their ends with a learned potential, and not DFT (247 atoms): 29 s on one shared H100.", "r²SCAN single point in our DFT code, 4 runs (247 atoms): 161 to 182 s each on 16 vCPUs (AMD EPYC, Intel Xeon, Intel Xeon Platinum 8488C).", "r²SCAN relaxation of a reaction's end in our DFT code, 8 runs (247 atoms): 134 to 466 s each on 16 vCPUs (AMD EPYC, AMD EPYC 9755, AMD EPYC 9R45, Intel Xeon, Intel Xeon 6975P-C).", "r²SCAN elastic band in our DFT code, 2 runs (247 atoms): 515 to 894 s each on 32 vCPUs (AMD EPYC, Intel Xeon).", "HSE06 relaxation in our DFT code (247 atoms): 280 s on 32 vCPUs (AMD EPYC).", "HSE06 single point with a search for lower states in our DFT code (247 atoms): 54 s on one H200.", "HSE06 relaxation of a reaction's end in our DFT code (247 atoms): 459 s on 32 vCPUs (Intel Xeon).", "HSE06 relaxation of a reaction's end in our DFT code (247 atoms): 24 s on one H100.", "HSE06 elastic band in our DFT code (247 atoms): 172 s on one H100.", "HSE06 single point with a search for lower states in our DFT code, 3 runs (247 atoms): 56 to 67 s each on one H100.", "HISS single point with a search for lower states in our DFT code, 3 runs (247 atoms): 70 to 81 s each on one H100.", "HISS single point with a search for lower states in our DFT code (247 atoms): 81 s on one H200.", "RPBE single point with a search for lower states in our DFT code, 4 runs (247 atoms): 78 to 211 s each on 32 vCPUs (AMD EPYC, AMD EPYC 9755, Intel Xeon).", "r²SCAN displacements of hydrogen in our DFT code, 3 runs (247 atoms): 241 to 380 s each on 16 vCPUs (AMD EPYC, AMD EPYC 9R45, Intel Xeon)."]}